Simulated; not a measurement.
{"film": "amorphous In–Ga–Zn oxide (In:Ga:Zn = 10:1:1)", "defect": "one added H", "series": "Added H atoms in amorphous In–Ga–Zn oxide (In:Ga:Zn = 10:1:1), from site to site", "method": "Plane-wave PAW DFT in our DFT code, at the one k-point (¼, ¼, ¼) and at the film's own fixed lattice. r²SCAN found the structures, with the middle of a smooth cutoff at 330 eV in the searches and then at 540 eV. HSE06, DD-PBE0 and HISS are single points at those structures, at 510 eV. DD-PBE0 has 1/ε∞ = 0.25 of exact exchange, by the film's calculated ε∞, and HISS is a double range-separated hybrid. An even number of electrons was relaxed without spin, and then tested for a lower magnetic state in r²SCAN, but in the hybrids only at saddles with a narrow gap. \"HSE06, relaxed\" is no single point, but has each structure converged again in HSE06. At each charge DFT relaxed starting structures about the site, and for a full shell that stayed there a learned potential proposed more. The lowest form at the site was taken, which needn't be the lowest in the cell. Where hops were searched, it then settled, step by step, into any lower minimum that it reaches with its electrons kept, either over less than 0.2 eV or, if that minimum is no hop away, by a way no higher than its lowest hop. Values are for the settled form unless they say otherwise. H was searched throughout one sphere, of radius 3.5 Å about an O, so its forms lie at different places. At +1 it's a hydroxyl. At −1 it was searched as H⁻ on metal, and separately as a hydroxyl beside two electrons that metals trap within 4.2 Å of the H, and a level takes the lower of those in each method unless it says otherwise. That second search mostly began by drawing two metals together as the O between them made way. It had no learned potential, hops or settling, so how fast its form arises is unknown, and charge 0 wasn't started from it. A hop moves an O or H by over 1.5 Å to another site, or changes what an H is bonded to. It keeps any trapped electrons at every minimum and saddle on its way, and in r²SCAN has a barrier back of at least 0.15 eV. Its barrier is r²SCAN's highest saddle over the start, with no zero-point energy or correction for images. Where it has several, those within 0.1 eV of that one were tested too, and some lower ones, as where its prefactor is large. Its rate adds the waiting time over any of them that lengthens the wait by a quarter or more in some method. An untested one may still be the slowest. A rate is along that one way, and counts no time in any minimum but the start. A hop's end may fall further. A single hop may be undone, so these aren't the activation energies of diffusion. Climbing-image nudged elastic bands (NEBs) ran towards the likeliest neighbouring minima. A saddle was sought at each hump, and any that converged was relaxed down both sides, until saddles, or NEBs with no hump, joined the two ends, or a few rounds had run. The lowest hops found are given, with each sort of end in turn. Rates are from harmonic transition-state theory with quantum modes and no thermal expansion, times Skodje and Truhlar's tunnelling factor for a parabolic barrier. A prefactor is one saddle's rate divided by exp(−barrier/kT), so it includes the zero-point energy, which the barrier leaves out. Every method's rate has r²SCAN's prefactor, in which any other mode within 15 cm⁻¹ of zero counts as 15. The modes are the whole cell's, at the lower cutoff. Structures and charges are r²SCAN's. In, Ga and Zn count as bonded to O within 2.65, 2.35 and 2.5 Å, and to H within 2.45, 2.2 and 2.25. A bond to O is broken or made if it passes that by 0.15 Å on both sides. Coordinates are in Å from the O, the vacant site, the H or the middle of two H.", "film's_making": "The film is modelled by 7 cubic, periodic and stoichiometric cells of 177 atoms, with no surface and no hydrogen of their own. A learned potential cooled each from a melt, at 30 K/ps from 1,900 to 700 K, at no pressure. Most compositions were cooled more slowly, but those like this one then tend to crystallise. 1 more of this film's cells was dropped for beginning to crystallise. r²SCAN relaxed the cells to zero pressure, though a cube keeps a shear stress of about 1 GPa, and aged them: it put a vacancy (neutral, and +2) or a proton at each O, or a hydride beside each metal atom, relaxed, undid that and relaxed again, and kept any form that was over 0.04 eV lower with no O–O or metal–metal bond. A wider search can still find lower ones. A sputtered or ALD film isn't made so, and its structure may differ.", "known_errors": "At 34 sites r²SCAN's search was repeated with twice the effort and another seed. Of their 50 lowest barriers, 37 stayed within 0.05 eV. The rest moved by a median of 24%, and three several-fold, mostly as the defect began in another form. At the full cutoff and with opposite finite differences, 12 hops' r²SCAN prefactors moved by 0.08 of a decade (root mean square; 20%), but the harmonic approximation itself wasn't tested. Converged again in cells eight times as large, in r²SCAN at the lower cutoff, 61 barriers moved by 0.10 eV (root mean square; 12% of their mean), and most where the defect rearranges the film widely. Nine more had saddles whose filled level lay over r²SCAN's conduction edge or within 0.3 eV of it, and at least four of those ionised. Even with their electrons kept at the defect, the nine fell by 25% on average (17% in HSE06 at those structures), and two by over 75%. At the same structures, 31 r²SCAN barriers differed in VASP by 0.05 eV (root mean square; 6%). Against the RPA at the same structures, 36 barriers of defects with H were on average 12% lower in r²SCAN, and 7 to 8% in HSE06 and DD-PBE0, while HISS's scattered by 12%. For 24 of bare vacancies, the root mean square difference was 5% in HSE06 and DD-PBE0, 10% in r²SCAN and 14% in HISS. ", "lab_check": "We found no measurement of single hops in a film, or of H⁻'s, so only H⁺'s long-range diffusion was tested. For H⁺ in crystalline In₂O₃, HSE06's diffusivity at 450 °C was 6 times the measured one, within our bar of 30 times, but its activation energy was 44% (0.21 eV) too high, which misses our bar of 25%. In amorphous InGaZnO₄, HSE06's diffusivity (a geometric mean of eight cells) was off from four measured ones by a factor of 12 (from the logarithms' root mean square), within the bar of 30, being about 12 times too low at 100 °C and 19 times too high at 400. Its activation energy was 54% (0.44 eV) over the slope through those four, which misses the bar of 25%, and the other methods' were 46 to 68% over. The search was widened after the first comparison, in which HSE06 had a factor of 14 and 61%. The four are from one study, by way of a later paper's figure, of films rich in H whose ratio we took to be 1:1:1, and don't lie on one line: deuterium's slope up to 200 °C is 0.89 eV, and H's from 300 °C is 1.29. In crystalline ZnO, where we set no bar as measured slopes disagree, HSE06's diffusivity at 300 °C was about 85 times two measured ones, which traps may lower. Models of films' anneals and transistors' drift that were built on like calculations have missed their tests against measurements.", "cell": {"atoms": "In60 Ga6 Zn6 O105", "side_Å": 13.36, "film's_density_g/cm³": 6.57}, "site": "cell 4, site 130, an O that was chosen at random, apart from its cell's others", "charges": [{"charge": "+1", "start": {"hydrogen_is": "a hydroxyl", "hydrogen": [{"nearest_O_Å": 0.973, "next_O_Å": 2.21, "between_those_O_Å": 3.14, "nearest_O's_metals": "In at 2.11 Å (6 O), In at 2.13 Å (6 O)", "Bader_charge_e": 0.59}]}, "search": "14 relaxations at neighbouring places, 32 NEBs and 38 saddles", "hops": [{"hop": "the proton moves to another O", "saddles_on_the_way": 1, "H_moves_Å": [1.74], "film's_change": {"furthest_move": "O by 0.61 Å", "move_over_0.5_Å": "1 O", "bonds_made": "1 In–O"}, "saddle": {"its_unstable_mode_moves_most": "H", "hydrogen": [{"nearest_O_Å": 1.196, "next_O_Å": 1.28, "between_those_O_Å": 2.47, "nearest_O's_metals": "In at 2.09 Å (6 O), In at 2.15 Å (6 O), In at 2.45 Å (5 O)", "Bader_charge_e": 0.61}], "atoms_within_3.5_Å_of_the_moving_H_xyz": "H 0.00 0.00 0.00; O -0.96 -0.69 -0.19; O 0.93 0.80 0.36; Ga 1.74 -0.36 1.62; In -1.66 -0.60 1.78; O -1.88 1.66 0.52; In -1.81 1.22 -1.46; O 0.27 -0.81 2.65; In 1.88 1.36 -1.59; O -0.04 1.26 -2.61; O 2.43 -1.78 0.76; In -0.41 2.70 1.58; O 2.18 -0.59 -2.33; In -2.20 -1.95 -1.41; Zn 0.35 -0.68 -3.19", "imaginary_wavenumber_cm⁻¹": 920}, "end": {"hydrogen_is": "a hydroxyl", "hydrogen": [{"nearest_O_Å": 0.996, "next_O_Å": 1.76, "between_those_O_Å": 2.75, "nearest_O's_metals": "Ga at 1.94 Å (4 O), In at 2.28 Å (6 O)", "Bader_charge_e": 0.6}]}, "end_over_the_start_eV": {"r²SCAN": 0.05, "HSE06": -0.01, "DD-PBE0": -0.01, "HISS": -0.05, "HSE06, relaxed": -0.02}, "barrier_eV": {"r²SCAN": 0.32, "HSE06": 0.31, "DD-PBE0": 0.31, "HISS": 0.34, "HSE06, relaxed": 0.3}, "barrier's_range_across_methods": {"eV": 0.04, "percent_of_their_mean": 12}, "zero-point_change_eV": -0.11, "rates": {"100 °C": {"prefactor_THz": 330.0, "log10_of_the_rate_per_second": {"r²SCAN": 10.2, "HSE06": 10.4, "DD-PBE0": 10.3, "HISS": 9.9, "HSE06, relaxed": 10.5}, "range_in_decades": 0.5, "H's_rate_over_D's": 4.8}, "250 °C": {"prefactor_THz": 98.0, "log10_of_the_rate_per_second": {"r²SCAN": 10.9, "HSE06": 11.0, "DD-PBE0": 11.0, "HISS": 10.7, "HSE06, relaxed": 11.1}, "range_in_decades": 0.4, "H's_rate_over_D's": 3.0}, "400 °C": {"prefactor_THz": 52.0, "log10_of_the_rate_per_second": {"r²SCAN": 11.3, "HSE06": 11.4, "DD-PBE0": 11.4, "HISS": 11.2, "HSE06, relaxed": 11.5}, "range_in_decades": 0.3, "H's_rate_over_D's": 2.4}}}, {"hop": "the proton moves to another O", "saddles_on_the_way": 2, "at_the_highest": "H turns on its O", "H_moves_Å": [3.82], "film's_change": {"furthest_move": "O by 1.15 Å", "move_over_0.5_Å": "3 O", "bonds_broken": "2 In–O", "bonds_made": "1 In–O"}, "saddle": {"its_unstable_mode_moves_most": "H", "hydrogen": [{"nearest_O_Å": 0.967, "next_O_Å": 2.08, "between_those_O_Å": 2.79, "nearest_O's_metals": "Ga at 1.89 Å (4 O), In at 2.16 Å (5 O)", "Bader_charge_e": 0.53}], "atoms_within_3.5_Å_of_the_moving_H_xyz": "H 0.00 0.00 0.00; O 0.47 0.79 -0.31; O -0.23 -1.84 -0.93; Ga -0.53 1.97 0.78; In 0.51 -0.18 -2.24; In 0.13 -1.99 1.16; O -1.84 0.90 1.41; O 2.21 -1.44 0.88; O 0.59 2.15 2.23; O 0.20 -0.92 3.06; O 2.53 -0.28 -2.31; O -1.85 -2.27 1.82; In 3.43 -0.52 -0.48", "imaginary_wavenumber_cm⁻¹": 217}, "end": {"hydrogen_is": "a hydroxyl", "hydrogen": [{"nearest_O_Å": 0.973, "next_O_Å": 1.94, "between_those_O_Å": 2.81, "nearest_O's_metals": "Ga at 1.89 Å (4 O), In at 2.17 Å (5 O)", "Bader_charge_e": 0.59}]}, "end_over_the_start_eV": {"r²SCAN": 0.35, "HSE06": 0.27, "DD-PBE0": 0.27, "HISS": 0.23, "HSE06, relaxed": 0.26}, "barrier_eV": {"r²SCAN": 0.9, "HSE06": 0.8, "DD-PBE0": 0.81, "HISS": 0.77, "HSE06, relaxed": 0.79}, "barrier's_range_across_methods": {"eV": 0.13, "percent_of_their_mean": 16}, "zero-point_change_eV": 0.02, "rates": {"100 °C": {"prefactor_THz": 4.0, "log10_of_the_rate_per_second": {"r²SCAN": 0.5, "HSE06": 1.8, "DD-PBE0": 1.7, "HISS": 2.2, "HSE06, relaxed": 1.9}, "range_in_decades": 1.7, "H's_rate_over_D's": 1.1}, "250 °C": {"prefactor_THz": 4.9, "log10_of_the_rate_per_second": {"r²SCAN": 4.1, "HSE06": 5.0, "DD-PBE0": 4.9, "HISS": 5.3, "HSE06, relaxed": 5.1}, "range_in_decades": 1.2, "H's_rate_over_D's": 1.1}, "400 °C": {"prefactor_THz": 5.3, "log10_of_the_rate_per_second": {"r²SCAN": 6.0, "HSE06": 6.7, "DD-PBE0": 6.7, "HISS": 7.0, "HSE06, relaxed": 6.8}, "range_in_decades": 1.0, "H's_rate_over_D's": 1.1}}}, {"hop": "the proton moves to another O", "saddles_on_the_way": 2, "at_the_highest": "H turns on its O", "H_moves_Å": [4.08], "film's_change": {"furthest_move": "Zn by 1.16 Å", "move_over_0.5_Å": "1 Zn and 1 O", "bonds_broken": "1 Zn–O", "bonds_made": "1 In–O and 1 Zn–O"}, "saddle": {"its_unstable_mode_moves_most": "H", "hydrogen": [{"nearest_O_Å": 0.975, "next_O_Å": 2.09, "between_those_O_Å": 2.78, "nearest_O's_metals": "In at 2.10 Å (5 O), In at 2.18 Å (6 O)", "Bader_charge_e": 0.57}], "atoms_within_3.5_Å_of_the_moving_H_xyz": "H 0.00 0.00 0.00; O 0.02 0.88 -0.43; O -1.24 -0.57 1.59; Zn 1.00 -1.40 -1.52; In -1.84 1.31 0.46; O -0.49 -2.23 -0.69; In 2.00 1.43 0.28; O 2.42 -0.48 -0.46; In -2.28 -1.91 0.52; O 1.35 1.40 2.40; O -3.25 0.33 -0.60; O 1.31 -0.46 -3.10", "imaginary_wavenumber_cm⁻¹": 110}, "end": {"hydrogen_is": "a hydroxyl", "hydrogen": [{"nearest_O_Å": 0.986, "next_O_Å": 1.9, "between_those_O_Å": 2.85, "nearest_O's_metals": "In at 2.19 Å (5 O), In at 2.26 Å (6 O), In at 2.32 Å (6 O)", "Bader_charge_e": 0.62}]}, "end_over_the_start_eV": {"r²SCAN": 0.27, "HSE06": 0.23, "DD-PBE0": 0.23, "HISS": 0.22, "HSE06, relaxed": 0.22}, "barrier_eV": {"r²SCAN": 0.96, "HSE06": 0.88, "DD-PBE0": 0.88, "HISS": 0.79, "HSE06, relaxed": 0.88}, "barrier's_range_across_methods": {"eV": 0.17, "percent_of_their_mean": 19}, "zero-point_change_eV": 0.05, "rates": {"100 °C": {"prefactor_THz": 1.1, "log10_of_the_rate_per_second": {"r²SCAN": -0.9, "HSE06": 0.2, "DD-PBE0": 0.2, "HISS": 1.4, "HSE06, relaxed": 0.2}, "range_in_decades": 2.3, "H's_rate_over_D's": 1.0}, "250 °C": {"prefactor_THz": 1.5, "log10_of_the_rate_per_second": {"r²SCAN": 2.9, "HSE06": 3.7, "DD-PBE0": 3.7, "HISS": 4.6, "HSE06, relaxed": 3.7}, "range_in_decades": 1.6, "H's_rate_over_D's": 1.0}, "400 °C": {"prefactor_THz": 1.7, "log10_of_the_rate_per_second": {"r²SCAN": 5.0, "HSE06": 5.6, "DD-PBE0": 5.6, "HISS": 6.3, "HSE06, relaxed": 5.7}, "range_in_decades": 1.3, "H's_rate_over_D's": 1.0}}}]}, {"charge": "−1", "start": {"hydrogen_is": "H on metal", "hydrogen": [{"nearest_O_Å": 2.435, "its_metals": "In at 1.98 Å (5 O), In at 2.01 Å (5 O)", "Bader_charge_e": -0.48}]}, "search": "22 relaxations at neighbouring places, 12 NEBs and 17 saddles", "ionising": "It can give electrons to the conduction band, as it becomes a hydroxyl. In r²SCAN the lowest such way found has its top 0.71 eV over the start. That is only an upper bound, and has no rate, since the band lies well over its true edge at this k-point.", "hops": [{"hop": "H moves among the metals", "saddles_on_the_way": 1, "H_moves_Å": [5.16], "film's_change": {"furthest_move": "O by 0.40 Å", "bonds_broken": "1 In–O", "bonds_made": "1 In–O"}, "saddle": {"its_unstable_mode_moves_most": "H", "hydrogen": [{"nearest_O_Å": 2.356, "its_metals": "In at 1.93 Å (6 O), Ga at 2.06 Å (4 O), In at 2.35 Å (5 O)", "Bader_charge_e": -0.44}], "atoms_within_3.5_Å_of_the_moving_H_xyz": "H 0.00 0.00 0.00; In 0.64 1.52 -1.00; Ga 0.52 0.04 1.99; In 1.31 -1.82 -0.71; O 1.00 -0.35 -2.11; O 0.24 1.85 1.46; O 1.57 -1.34 1.32; O -2.63 -0.40 0.20; O -1.34 1.49 -2.08; Zn -0.93 -0.39 -2.72; O -0.96 -0.73 2.76; O -1.84 -1.98 -2.10; O 2.42 2.48 -0.09", "imaginary_wavenumber_cm⁻¹": 56}, "end": {"hydrogen_is": "H on metal", "hydrogen": [{"nearest_O_Å": 2.434, "its_metals": "In at 1.88 Å (5 O), In at 1.92 Å (5 O)", "Bader_charge_e": -0.41}]}, "end_over_the_start_eV": {"r²SCAN": -0.33, "HSE06": -0.33, "DD-PBE0": -0.34, "HISS": -0.38, "HSE06, relaxed": -0.33}, "barrier_eV": {"r²SCAN": 0.52, "HSE06": 0.55, "DD-PBE0": 0.56, "HISS": 0.65, "HSE06, relaxed": 0.55}, "barrier's_range_across_methods": {"eV": 0.13, "percent_of_their_mean": 23}, "zero-point_change_eV": -0.05, "rates": {"100 °C": {"prefactor_THz": 110.0, "log10_of_the_rate_per_second": {"r²SCAN": 7.0, "HSE06": 6.6, "DD-PBE0": 6.5, "HISS": 5.2, "HSE06, relaxed": 6.6}, "range_in_decades": 1.7, "H's_rate_over_D's": 1.1}, "250 °C": {"prefactor_THz": 97.0, "log10_of_the_rate_per_second": {"r²SCAN": 8.9, "HSE06": 8.7, "DD-PBE0": 8.6, "HISS": 7.7, "HSE06, relaxed": 8.7}, "range_in_decades": 1.2, "H's_rate_over_D's": 1.1}, "400 °C": {"prefactor_THz": 89.0, "log10_of_the_rate_per_second": {"r²SCAN": 10.0, "HSE06": 9.8, "DD-PBE0": 9.8, "HISS": 9.1, "HSE06, relaxed": 9.8}, "range_in_decades": 1.0, "H's_rate_over_D's": 1.1}}}]}], "note_on_the_runs": "A run of rough relaxations has up to four, with the time of all and the steps of the longest.", "run_times": ["rough r²SCAN relaxations of a search, in our DFT code, 10 runs (178 atoms): 131 to 761 s each on 8 vCPUs (AMD EPYC).", "rough r²SCAN bands, with their saddles and descents, in our DFT code, 44 runs (178 atoms): 183 to 3,525 s each on 8 vCPUs (AMD EPYC).", "r²SCAN saddle search and single point, in our DFT code, 5 runs (178 atoms): 240 to 541 s each on 8 vCPUs (AMD EPYC).", "single points in HSE06, DD-PBE0, HISS, with the search for lower states, in our DFT code, 8 runs (178 atoms): 39 to 54 s each on one H200.", "HSE06 saddle search and single point, in our DFT code, 4 runs (178 atoms): 29 to 50 s each on one H200.", "r²SCAN relaxation and single point, in our DFT code, 4 runs (178 atoms): 211 to 371 s each on 8 vCPUs (AMD EPYC).", "HSE06 relaxation and single point, in our DFT code, 4 runs (178 atoms): 21 to 24 s each on one H200.", "the whole cell's rough r²SCAN force constants, by finite differences, in our DFT code, 6 runs (178 atoms): 199 to 232 s each on one H200."]}